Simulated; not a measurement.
{"formula": "Ti5SnSb2", "space_group": "I4/mcm", "property": "plasma frequency and Fermi velocity", "method": {"name": "r²SCAN", "program": "The DFT code and BoltzTraP2 26.3.1", "known_error": "In our tests on 28 metals, its plasma frequencies missed the measured ones by 13% in the median and were mostly too high, most of all in the magnets Fe and FeSn, at 1.7 and 2.6 times the measured."}, "notes": ["BoltzTraP2 interpolated the bands from 468 irreducible k-points. The sums over the Fermi surface are at 300 K, without spin–orbit coupling. The plasma frequency is Drude's, unscreened. All electrons are taken to have one mean free path λ, which isn't calculated. Correlations that make electrons heavier are left out.", "These are the figures of the magnetic order that is given, and can change much with that order."], "caution": "The crystal's structure or ground state is in some doubt; see the notes after the results.", "structure": {"cell": {"a": 10.507, "c": 5.411}, "sites": [["Ti", "4b", 0, 0.5, 0.25], ["Ti", "16k", 0.0777, 0.2289, 0], ["Sn", "4a", 0, 0, 0.25], ["Sb", "8h", 0.1635, 0.6635, 0]], "relaxed_in": "r²SCAN", "starting_structure": "a calculated one, made by putting other elements into a structure from the Materials Project or the Crystallography Open Database and relaxing it with the learned potential PET-OMat"}, "values": {"plasma_frequency_eV": 2.02, "rms_fermi_velocity_1e5_m_per_s": 1.85, "resistivity_times_mean_free_path_1e-16_ohm_m2": 24.6, "lowest_plasma_frequency_eV": 1.66, "highest_plasma_frequency_eV": 2.58, "resistivity_times_mean_free_path_along_best_axis_1e-16_ohm_m2": 16.8, "resistivity_times_mean_free_path_along_worst_axis_1e-16_ohm_m2": 32.1, "spin_polarisation_of_current_percent": 7}, "ground_state": {"method": "r²SCAN", "program": "dft", "energy_above_hull_meV_per_atom": 0, "magnetic_order": "ferromagnetic", "kind_of_order_is_decided_in_this_method": false}, "notes_on_the_results": {"notes": ["The plasma frequency is 1.66 eV in the ab plane and 2.58 along c, with a root mean square of 2.02.", "The resistivity times λ is 32.1 × 10⁻¹⁶ Ω m² in the ab plane and 16.8 along c, with a harmonic mean of 24.6.", "The mean plasma frequency is 1.48 eV for the majority spin and 1.37 eV for the minority spin, which add in squares. In these sums the two spins have 0.51 and 0.33 states per eV and atom, with root-mean-square velocities of 1.75 and 2.00 × 10⁵ m/s. With one relaxation time, the current's spin polarisation is 7%, in favour of the majority spin.", "The remaining notes are on the crystal's structure and ground state.", "The magnetic order is undecided, since the lowest states are too close to rank with confidence. DFT often gives a metal weak moments that the real one lacks, so this one's may not be real."]}, "run_times": {"this_property": ["r²SCAN single point with band energies, 7 runs (16 atoms, 320 k-points, spin-polarised): from 30 s (bands at 42 k-points) to 1.9 min (bands at 320 k-points) on 16 vCPUs (AMD EPYC), summing to 8.5 min.", "BoltzTraP2, band interpolation and Boltzmann transport, 4 runs (16 atoms): from 4 s (21 bands, 42 irreducible k-points) to 8 s (22 bands, 468 irreducible k-points) on 4 vCPUs (AMD EPYC), summing to 21 s.", "Together these used 2.3 vCPU-hours."]}}